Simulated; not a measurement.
{"formula": "Ba3Pd4Bi4", "space_group": "Pmmm", "property": "Bader charges", "method": {"name": "r²SCAN+rVV10, with Bader's analysis of the density", "program": "our DFT code", "known_error": "In our tests on over 100 crystals, our DFT code's and VASP's mean charges of an element differed by 0.01 e in the median, and by about 0.3 e at most, in perchlorates, where our DFT code's match a calculation with all the electrons."}, "notes": ["Sites are numbered by element in the order of the structure's list, and are given only where an element's atoms differ by 0.05 e or more.", "A Bader charge is not an oxidation state: in a salt it's usually smaller, and in an alloy it also counts how the atoms share the space.", "Our own script averages the atoms' charges, and gives any maximum of the density on a bond between two like atoms of a non-metal or metalloid to those atoms.", "Electrons between the atoms, as in an electride, count as an atom's unless the density has a maximum there.", "The values leave out spin–orbit coupling."], "values": {"mean_charges_e": {"Ba": 1.3, "Pd": -0.61, "Bi": -0.36}, "charges_of_unlike_sites_e": {"Pd1": -0.49, "Pd2": -0.49, "Pd3": -0.73, "Bi1": -0.17, "Bi2": -0.56}, "mean_basin_volumes_Å3": {"Ba": 27.8, "Pd": 26.1, "Bi": 32.4}}, "structure": {"cell": {"a": 4.725, "b": 4.845, "c": 13.869}, "sites": [["Ba", "1a", 0, 0, 0], ["Ba", "2r", 0, 0.5, 0.3079], ["Pd", "1c", 0, 0, 0.5], ["Pd", "1h", 0.5, 0.5, 0.5], ["Pd", "2s", 0.5, 0, 0.1908], ["Bi", "2s", 0.5, 0, 0.3875], ["Bi", "2t", 0.5, 0.5, 0.1106]], "relaxed_in": "r²SCAN+rVV10", "starting_structure": "a calculated one from the Open Quantum Materials Database"}, "ground_state": {"method": "r²SCAN+rVV10", "program": "our DFT code", "energy_above_hull_meV_per_atom": 32, "magnetic_order": "none"}, "notes_on_the_results": {"notes": ["The remaining notes are on the crystal's structure and ground state.", "Another structure of this formula, one from Alexandria in space group Immm, lies 19 meV per atom below the crystal."]}, "run_times": {"this_property": ["Our DFT code, r²SCAN+rVV10 single point with Bader charges (11 atoms, 270 k-points): 15 s on 16 vCPUs (Intel Xeon)."]}}